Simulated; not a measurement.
{"formula": "Li2Tl3Br5", "space_group": "Immm", "property": "band gap", "method": {"name": "HSE06, without phonons or spin–orbit coupling, but for the values that name the coupling", "program": "dft", "known_error": "In our tests on ten halides of Tl or Pb, HSE06 without spin–orbit coupling missed the measured gap by 0.3 eV on average, either way."}, "notes": ["The change that spin–orbit coupling makes to the gap is from HSE06 made self-consistent with it.", "In our tests on five halides of Tl or Pb, HSE06's gap with the coupling was 0.4 to 1.0 eV narrower than the measured one.", "Coordinates of k are in the reciprocal axes of the conventional cell."], "values": {"band_gap_eV": 3.33, "gap_type": "direct", "valence_top_at": "zone-boundary point k = (0, 0.5, 0.5)", "conduction_bottom_at": "zone-boundary point k = (0, 0.5, 0.5)", "least_direct_gap_eV": 3.33, "band_gap_with_spin_orbit_eV": 2.66, "gap_type_with_spin_orbit": "indirect", "least_direct_gap_with_spin_orbit_eV": 2.79}, "structure": {"cell": {"a": 4.065, "b": 5.531, "c": 24.725}, "sites": [["Li", "4i", 0, 0, 0.2162], ["Tl", "2b", 0, 0.5, 0.5], ["Tl", "4i", 0, 0, 0.3879], ["Br", "2d", 0.5, 0, 0.5], ["Br", "4i", 0, 0, 0.113], ["Br", "4j", 0.5, 0, 0.279]], "relaxed_in": "r²SCAN+rVV10", "starting_structure": "a calculated one, made by putting other elements into a structure from the Materials Project or the Crystallography Open Database and relaxing it with the learned potential PET-OMat"}, "ground_state": {"method": "r²SCAN+rVV10", "program": "dft", "energy_above_hull_meV_per_atom": 16, "band_gap_eV": 2.94, "band_gap_with_spin_orbit_eV": 2.24, "magnetic_order": "none"}, "notes_on_the_results": {"notes": ["The remaining notes are on the crystal's structure and ground state.", "The crystal's relaxation began in space group Imm2 with 10 atoms in the primitive cell, and ended within 0.03 Å of the higher symmetry of space group Immm."]}, "run_times": {"this_property": ["HSE06 single point with band energies, 2 runs (10 atoms, bands at 2 k-points): 11 s (15 k-points) and 16 s (48 k-points) on 16 vCPUs (Intel Xeon).", "HSE06+SOC single point with band energies (10 atoms, 15 k-points, bands at 2 k-points): 55 s on 16 vCPUs (Intel Xeon).", "Together these used 22 vCPU-minutes."]}}